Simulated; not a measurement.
{"property": "core-level binding energies and their shifts (XPS)", "surface": "β-Si₃N₄(0001) with 6.0 NH₂ and 6.0 NH per nm²", "species": "SiCl2 (silicon dichloride), after a reaction on the surface. It has become Cl2H2NSi (with NH2 from the slab, bonded to the surface's Si). Within the slab 1 Si–N bond opened.", "structure_from": "r²SCAN+rVV10 in our DFT code relaxed it, after a search with a learned potential. That search was for the whole adsorbate and met this product on the way, so other products may lie lower, and the barrier to it wasn't calculated. In that functional it lies at -1.96 eV from the clean slab and the free adsorbate.", "series": ["Core levels of the products of the adsorption of SiCl2 on the metals, nitrides and oxides that meet in selective deposition, changing the surface"], "slab": "The slab was cut from the bulk crystal, with five atomic planes. Its lowest layers are held at the bulk's places, and their cut bonds are capped with H. Its top was annealed with the learned potential PET-MAD-S 1.6, and r²SCAN+rVV10 then chose among several forms. Here its cell has 46 Si, 69 N, 45 H and 2 Cl in all, on 1.50 nm², which makes 0.67 of the added species per nm². The crystal's own narrow channels run straight through the slab, to its held back.", "definition": "A binding energy is the energy that takes one electron out of that atom's core shell, with the other electrons relaxed and the nuclei held, as in the main line of an X-ray photoelectron spectrum (XPS). It counts from the clean face's vacuum level, with the substrate's own lines held where they are on the clean face, as spectra are aligned in practice. A measured spectrum counts from the sample's Fermi level, and so lies several eV lower, so it's the distances between the lines here, the substrate's included, that compare with one. A shift is this line less the other, so that a positive one is a higher binding energy. Its initial-state part is the change in the depth of the shell's Kohn–Sham level without a hole, and its final-state part is the rest, which is negative where the hole is better screened. Satellites, multiplets and vibrations are left out.", "method": "Plane-wave PAW DFT in VASP 6.6.1, in r²SCAN, HSE06 and PBEsol, all on that one structure, with a cutoff of 450 eV, real-space projectors, Gaussian smearing of 0.05 eV, the Γ point, and the Coulomb kernel cut off across the vacuum. The PAW files are Si_GW, N_GW, H and Cl_GW. Each energy is the difference of two self-consistent total energies, with and without the hole (ΔSCF). The hole is spherical and has no spin, and the rest of the core is frozen. The runs have no spin. The electron leaves the slab. Our own classical correction turns the thin slab, with a hole in every cell, into a thick solid with one hole. It treats the hole as a charge in a layered dielectric (after Komsa and Pasquarello, Phys. Rev. Lett. 110, 095505, 2013), whose permittivity is the slab's own answer to a field in r²SCAN. With a hole the bands' fillings are held, with few or no empty bands, so VASP's warnings of too few bands and of their order are expected. The energy is minimised until a step gains under 3 meV, or for at most 16 steps (twice, if those still gain over 30), in PBEsol from the ground state's orbitals, and then in each other functional from the last one's. That aims at the state which grows out of the ground state, though where the hole pulls an empty level down, electrons can drift into it. Charges are Bader's, from critic2, and count the hole's own. They're only a rough guide to a shift, since a hole makes its atom's basin swell, and the border between two atoms of one element moves easily. So a species' gain of Bader electrons overstates what the hole draws from the slab, most of all where its atom is bonded to the surface. A bond here is a distance within about 0.4 Å of the sum of two covalent radii.", "scale": "The calculation gives only differences, so each functional is made to match one measured line of each element, which no shift depends on: Si 2p3/2 at 107.1 eV in SiH4 gas (our estimate from the 107.3 eV that Ozaki et al., 2016 give for Si 2p, which we take for the doublet's centre); Cl 2p3/2 at 207.39 eV in HCl gas (as given by Beach, 1985); N 1s at 405.52 eV in NH3 gas (as given by Jana and Herbert, 2023).", "known_errors": "Our lab check was on OH, water and small molecules on oxides, half of them on TiO₂. r²SCAN missed 14 measured shifts between two lines of one element in one sample by 0.30 eV on average, or 11% of their mean size (HSE06 by 0.31 eV and PBEsol by 0.29 eV), and by 1.1 at most, and had the right sign in 14 of the 14 of 0.2 eV or more. It missed 4 distances between lines of unlike elements by 0.34 eV on average, or 0.16% (HSE06 by 0.26 eV and PBEsol by 0.53 eV), and by 0.5 at most. That met our own marks. It had no case like this one, with such a species on this sort of substrate, so these values' errors may be larger. On the molecules by which we chose the PAW files, r²SCAN's shifts differed on average from those of all-electron PySCF, whose whole core relaxes, by 0.18 eV for Si (7%; 6 molecules; 0.11 eV in the final-state part alone), 0.09 eV for Cl (3%; 7 molecules; 0.03 eV in the final-state part alone) and 0.04 eV for N (1%; 8 molecules; 0.02 eV in the final-state part alone). In tests on a few insulators and semiconductors, a line moved by 0.03 eV on average and 0.16 at most with the holes twice as far apart, at the same coverage (21 holes, in PBEsol); by 0.03 eV on average and 0.10 at most with a thicker slab (9 holes, in PBEsol); by 0.01 eV on average and 0.08 at most with a finer k-mesh (15 holes, in PBEsol); by 0.03 eV on average and 0.13 at most with a cutoff of 600 eV and exact projectors (9 holes, in r²SCAN). Between our thin slabs of one compound, the distance of the substrate's own lines from each other varies by up to about 0.4 eV (0.7 in SrTiO₃). No shift of a surface species from a free molecule was checked against measurements, and such a one also has the error of the face's vacuum level. The lines are for this coverage, and include the field of the species in the other cells. In three PBEsol tests outside metals, a quarter of the coverage moved a line by 0.14 to 0.37 eV, or 14 to 27% of the species' change to the vacuum level. A line also depends on its structure: bonds 0.02 Å shorter moved one molecule's Hf 4f by 0.22 eV.", "substrate": {"about": "Its own lines are of a hole on one atom near the clean slab's middle, which is only 4 Å under its outermost atoms, moved by their initial-state shifts to the mean of that element's atoms there.", "binding_energy_eV": {"Si 2p3/2": {"r²SCAN": 104.67, "HSE06": 104.68, "PBEsol": 104.55}, "N 1s": {"r²SCAN": 400.42, "HSE06": 400.44, "PBEsol": 400.55}}, "standard_deviation_of_those_atoms'_levels_in_r²SCAN_eV": {"Si": 0.05, "N": 0.1}, "electronic_permittivity_in_the_slab's_middle_in_r²SCAN": 4.1, "change_of_the_vacuum_level_from_the_clean_face's_in_r²SCAN_eV": 0.55}, "lines": [{"line": "Si 2p3/2", "atom": "Si1", "which_is": "Si in Cl2Si, bonded to 2 Cl, and to N and Si of the surface", "atoms_like_it_with_itself": 1, "bond_lengths_ang": {"Cl": [2.09, 2.12], "surface N": [1.71], "surface Si": [2.38]}, "height_over_the_clean_face's_outermost_heavy_atom_ang": 0.7, "binding_energy_eV": {"r²SCAN": 105.83, "HSE06": 105.94, "PBEsol": 105.7}, "shifts": [{"from": "the substrate's own line", "eV": {"r²SCAN": 1.16, "HSE06": 1.26, "PBEsol": 1.15}, "initial-state_part_in_r²SCAN_eV": 1.23, "final-state_part_in_r²SCAN_eV": -0.07}, {"from": "free SiCl2's Si bonded to 2 Cl", "eV": {"r²SCAN": -3.4, "HSE06": -3.49, "PBEsol": -3.53}, "initial-state_part_in_r²SCAN_eV": -1.54, "final-state_part_in_r²SCAN_eV": -1.86}], "in_r²SCAN": {"bader_charge_without_and_with_the_hole_e": [1.8, 1.47], "species'_gain_of_bader_electrons_with_the_hole": 0.69, "correction_for_the_hole's_images_already_included_eV": 2.16}}, {"line": "Cl 2p3/2", "atom": "Cl2", "which_is": "Cl in Cl2Si, bonded to Si", "atoms_like_it_with_itself": 2, "bond_lengths_ang": {"Si": [2.09]}, "height_over_the_clean_face's_outermost_heavy_atom_ang": 1.6, "binding_energy_eV": {"r²SCAN": 203.48, "HSE06": 203.47, "PBEsol": 203.43}, "shifts": [{"from": "free SiCl2's Cl bonded to Si", "eV": {"r²SCAN": -2.65, "HSE06": -2.63, "PBEsol": -2.71}, "initial-state_part_in_r²SCAN_eV": -1.48, "final-state_part_in_r²SCAN_eV": -1.17}], "in_r²SCAN": {"bader_charge_without_and_with_the_hole_e": [-0.77, -0.03], "species'_gain_of_bader_electrons_with_the_hole": 0.34, "correction_for_the_hole's_images_already_included_eV": 2.25}}, {"line": "Si 2p3/2", "atom": "Si3", "which_is": "surface Si bonded to 3 N, and to Si of the species", "atoms_like_it_with_itself": 1, "bond_lengths_ang": {"N": [1.71, 1.72, 1.73], "species Si": [2.38]}, "height_over_the_clean_face's_outermost_heavy_atom_ang": -1.4, "binding_energy_eV": {"r²SCAN": 104.54, "HSE06": 104.6, "PBEsol": 104.48}, "shifts": [{"from": "the substrate's own line", "eV": {"r²SCAN": -0.13, "HSE06": -0.08, "PBEsol": -0.07}, "initial-state_part_in_r²SCAN_eV": 0.03, "final-state_part_in_r²SCAN_eV": -0.16}], "in_r²SCAN": {"bader_charge_without_and_with_the_hole_e": [2.73, 1.98], "correction_for_the_hole's_images_already_included_eV": 1.99}}, {"line": "N 1s", "atom": "N4", "which_is": "surface N bonded to 2 H, and to Si of the species", "atoms_like_it_with_itself": 1, "bond_lengths_ang": {"H": [1.01, 1.01], "species Si": [1.71]}, "hydrogen_bonds": ["accepted from N, 2.22 Å from the H", "donated to N, 2.34 Å from the H"], "height_over_the_clean_face's_outermost_heavy_atom_ang": 0.9, "binding_energy_eV": {"r²SCAN": 402.57, "HSE06": 402.58, "PBEsol": 402.55}, "shifts": [{"from": "the substrate's own line", "eV": {"r²SCAN": 2.15, "HSE06": 2.15, "PBEsol": 2.0}, "initial-state_part_in_r²SCAN_eV": 1.32, "final-state_part_in_r²SCAN_eV": 0.83}], "in_r²SCAN": {"bader_charge_without_and_with_the_hole_e": [-1.65, -1.46], "correction_for_the_hole's_images_already_included_eV": 2.2}}], "agreement_of_the_functionals": {"shifts_whose_sign_they_agree_on": 4, "shifts_whose_sign_they_disagree_on": 0, "other_shifts_within_0.1_eV_of_zero_in_one_or_more": 1, "their_mean_span": "0.11 eV, or 6% of the shifts' mean size"}, "clean_face's_top_atoms'_binding_energies_in_r²SCAN_eV": ["N bonded to 2 H and Si, 0.0 Å deep: 402.16", "Si bonded to 4 N, 1.4 Å deep: 104.83", "N bonded to H and 2 Si, 1.5 Å deep: 400.95", "N bonded to 3 Si, 1.2 Å deep: 400.59", "Si bonded to 4 N, 2.9 Å deep: 104.71", "N bonded to 3 Si, 2.9 Å deep: 400.64"], "structure": {"about": "In Å, with z along the outward normal. The atoms with lines are numbered, and the rest of the species and the slab's nearest atoms follow.", "cell_ang": [[13.158, 0.0, 0.0], [-6.579, 11.395, 0.0], [0.0, 0.0, 21.0]], "atoms": ["Si1 0.00 0.00 0.00", "Cl2 1.67 -0.83 0.94", "Si3 -0.55 -0.99 -2.09", "N4 -0.14 1.69 0.23", "Cl -1.51 -0.66 1.32", "H -0.51 2.00 1.11", "H 0.53 2.36 -0.14", "N 0.13 -2.56 -2.14", "N -2.26 -1.21 -1.96", "N -0.03 -0.21 -3.55", "H -1.67 1.68 -1.37", "H -0.29 -3.19 -1.46", "H 1.70 1.93 -1.52", "H -3.80 -0.15 0.18", "H 1.65 -3.02 -0.47", "H 3.96 -0.78 -0.54", "H -2.29 -3.04 0.16", "Si -0.54 -1.02 -5.00", "Si -2.91 -2.81 -2.08", "Si -3.31 0.15 -2.08", "Si 0.97 1.19 -3.54", "N -2.28 1.51 -2.16", "H -2.77 3.07 -0.44", "H 4.20 0.70 0.15", "Si 0.63 -3.43 -3.53", "N 1.95 1.15 -2.12", "H -0.32 4.40 -1.49", "N 4.31 0.16 -0.70", "N -2.38 3.98 -0.65"]}, "run_times": ["the ground state of a slab in VASP, in PBEsol and then r²SCAN and then HSE06, with its answer to a field (162 atoms): 2,090 s on 16 vCPUs (AMD EPYC).", "a core hole of a slab in VASP, in PBEsol and then r²SCAN and then HSE06, 4 runs (162 atoms): 1,061 to 1,360 s each on 16 vCPUs (AMD EPYC, Intel Xeon)."]}